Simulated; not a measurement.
{"step": "CoCp2* → Co(cyclo[CCHCHCHCH])(Cp)* + H*", "covered_by": "Co*, 32 in the cell, or 20.5 a nm²", "abbreviations": {"Cp": "cyclopentadienyl, C5H5"}, "face": "CoSi(100)", "about": "Part of a network of reactions for the thermal atomic layer deposition of CoSi on itself. The slab was cut from the crystal at rev-vdW-DF2's lattice (a = 4.419 Å), and is 7.5 Å thick, with its lowest 50% of atoms held and Co and Si outermost. In rev-vdW-DF2 it had the lowest surface energy, by only 1 to 3%, of 29 endings of 6 low-index faces that aren't polar, each in its smallest cell, at chemical potentials midway between those of the film's equilibria with its two neighbouring solids. In rev-vdW-DF2's tests of this slab with Cl, CO and an adatom, a finer k-mesh than the energies' moved an energy of adsorption by up to 0.008 eV (0.5%), a wider cell (where the site was the same) by 0.005 eV (0.3%), and more held layers by 0.01 eV (0.7%), where the percentages are of those energies' mean size. The clean slab has no moment in rev-vdW-DF2, but r²SCAN+rVV10 has a magnetic state that is 20 meV an atom lower, which isn't used.", "method": "Plane-wave PAW DFT in our DFT code. rev-vdW-DF2 made the structures and vibrations, from starts that learned potentials proposed, and r²SCAN+rVV10, optB88-vdW and RPBE are single points on those structures. optB88-vdW is close kin to rev-vdW-DF2, so their agreement shows little. RPBE has no dispersion, so it binds large fragments too weakly, to the slab and to each other. A star marks what is adsorbed. Energies are electronic, with no zero-point energy unless they say so. PET-MAD ran with D3 dispersion. The slab is Co64Si64, with its lowest 64 atoms held, in a cell of 1.56 nm² by 27.5 Å, with a dipole correction. Its k-mesh is 2×2 shifted for structures and 2×2 shifted for energies, which are extrapolated from a Gaussian smearing of 0.2 eV. Each energy had a search for lower electronic states. rev-vdW-DF2's also tested for a magnet, and the other methods have spin only where it found one. In a bond or a structure the slab's atoms are marked (s) and the layer's (l), and z is from the slab's highest atom under the layer alone. Atoms count as bonded within 1.22 times the sum of their covalent radii plus 0.1 Å, and hollows of different stacking aren't told apart. Wavenumbers are with the slab held still, so by the reduced mass the stretch of a bond to one of its atoms is too low, by up to about half where that atom is much the lighter. The layer is held still too, so the stretch of a heavy atom's bond to one of its light atoms can be several times too low. The layer serves as the surface. Its atoms stay near their places in the lowest arrangement found in which all touch the slab, and none of the slab's moves by over about 1.8 Å. Each energy is taken against that layer alone. Whatever the equation names is added to the whole layer. Whether such a layer would form, or last at a process's temperature, isn't tested here. Each reactant and product is at its lowest found, in a cell of its own with the whole layer. But CoCp2* was sought by landing the free molecule, so a lower form may lie behind a barrier. A path may pass through such a form, and the values still count from the given one.", "the_layer_alone_in_rev-vdW-DF2": {"copies_by_their_bonds": {"Co to 1 Co and 1 Si": 16, "Co to 2 Co and 3 Si": 8, "Co to 3 Co and 2 Si": 8}, "contacts_of_bonding_length_between_copies": {"Co–Co": 96}}, "search": "The learned potential PET-MAD began 18 scans and 40 guesses with the bonds half made, and refined the lowest. DFT tried 3 of its lowest paths, and a lower one may exist. Moves between sites are taken to be faster than the step.", "known_errors": ["Against 15 barriers of small molecules on Ru, Rh, Ir and NiAl, derived from measurements (three are those of functionals that match molecular beams, one of them RPBE), the mean absolute error was 0.41 eV (46% of the mean size) in rev-vdW-DF2, 0.50 (55%) in r²SCAN+rVV10, 0.35 (39%) in optB88-vdW and 0.16 (18%) in RPBE. On average rev-vdW-DF2 put the 7 from the gas 0.56 eV (77%) too low, the 5 splittings on the surface 0.29 eV (31%) too low and the 3 recombinations 0.28 eV (22%) too high. In rev-vdW-DF2, 29 differences between them of over 0.2 eV (0.87 on average) were 58% off, and 86% had the right sign. So rev-vdW-DF2 missed our pass mark (0.2 eV and 25%, with differences under 50% off and 85% right in sign). RPBE met it. Trends between faces are barely tested. No measured case had a halogen, a precursor or a large ligand, or was on Mo or a silicide.", "In all 26 whole reactions that were checked against tabulated enthalpies (of metal halides, carbonyls and RuO₄), all four methods put the way from the gaseous precursor to the film too far uphill, by a mean 1.6 to 1.9 eV a molecule (47% to 57% of the mean size). Their spread doesn't show this error, and how it's shared among the steps is unknown.", "That check is of clean faces. Among spectators only two values were checked, water's binding among O on Ru and CO's barrier to burning among O on Rh (with 0.44 of a layer, against the measured 0.5), and the mean absolute error was 0.18 eV (20% of the mean size) in rev-vdW-DF2, 0.33 (37%) in r²SCAN+rVV10, 0.18 (21%) in optB88-vdW and 0.27 (30%) in RPBE. These are too few for a pass.", "A lower arrangement may exist. A fragment that is no step's reactant has seldom had such a start.", "Of 161 random states and tops on covered faces, a search twice as long from another seed found one lower by over 0.1 eV for 29 (18%), by 1.12 eV at most, and only a higher one for 25. It found one for 1 of the 2 that had none.", "In 14 random cases with no spin in the narrower cells, VASP's r²SCAN+rVV10 gave the saddles' heights over their two ends within 0.008 eV of this program's on average (1.0% of their mean size), and 0.04 eV at worst."], "outcome": "The top is a saddle that was converged on DFT's forces, with a negative curvature along its mode. DFT relaxations from its two sides gave the structures before and after it. Those could stop at 0.05 eV/Å, so either may be a shelf and no true minimum.", "top_above_the_reactants_eV": {"covered": {"rev-vdW-DF2": 0.42, "optB88-vdW": 0.61, "RPBE": 1.09}, "clean": {"rev-vdW-DF2": 0.2, "r²SCAN+rVV10": 0.09, "optB88-vdW": 0.24, "RPBE": 0.39}}, "top_above_the_free_molecule_eV": {"covered": {"rev-vdW-DF2": -1.34, "optB88-vdW": -1.1, "RPBE": 0.83, "signs": "differ, but only by RPBE's"}, "clean": {"rev-vdW-DF2": -1.21, "r²SCAN+rVV10": -1.25, "optB88-vdW": -1.16, "RPBE": 0.11}}, "rise_of_the_top_from_the_clean_face_eV": {"rev-vdW-DF2": -0.13, "optB88-vdW": 0.06, "RPBE": 0.71, "range": "0.84 eV, 280% of their mean size (0.19 eV without RPBE)", "signs": "differ"}, "rates": {"about": "By transition-state theory, at kT/h over the highest in free energy of the top and the two sides, with no tunnelling, diffusion or count of equivalent paths. Where two fragments meet, a constant is per site, and is to be multiplied by both coverages. The adsorbate's atoms vibrate harmonically on a rigid slab, with imaginary modes and those under 50 cm⁻¹ raised to that, which understates the entropy of what is loosely bound. They leave out the layer's own vibrations and the entropy of its arrangements. The products apart have no energy here, so no rise to them is counted.", "°C": [200, 300, 400], "forward": {"rev-vdW-DF2_zero_point_change_to_the_top_eV": -0.26, "rev-vdW-DF2_prefactor_over_the_top_at_300_°C_per_s": "4.4e+12", "log10_rate_constant_per_s": {"rev-vdW-DF2": [10.8, 11.2, 11.5], "r²SCAN+rVV10": [13.0, 13.1, 13.1], "optB88-vdW": [8.8, 9.5, 10.1], "RPBE": [3.7, 5.4, 6.5], "range": [9.3, 7.7, 6.6], "range_without_RPBE": [4.2, 3.6, 3.0]}}, "from_the_gas": {"about": "Of an ideal gas that is trapped at every collision, and then either leaves or takes this step, on 15 sites a nm².", "collisions_per_site_and_s_at_10_Pa": [5900.0, 5300.0, 4900.0], "log10_chance_per_collision": {"rev-vdW-DF2": [0.0, 0.0, 0.0], "r²SCAN+rVV10": [0.0, 0.0, 0.0], "optB88-vdW": [0.0, 0.0, 0.0], "RPBE": [-12.4, -11.0, -10.1], "range": [12.4, 11.0, 10.1], "range_without_RPBE": [0.0, 0.0, 0.0]}}}, "in_rev-vdW-DF2": {"apart": {"CoCp2*": "C to 1 Co (×2); C to 2 Co"}, "along_the_path": {"before": {"eV_against_the_top_on_the_structures_mesh": -0.3, "parting_C20–H21_Å": 1.14, "bonded": "C to 2 Co; H to 1 Co; C to 1 Co (×3); C to 3 Co"}, "top": {"eV_against_the_top_on_the_structures_mesh": 0.0, "parting_C20–H21_Å": 1.62, "bonded": "C to 2 Co; H to 1 Co (×2); C to 1 Co (×3); C to 3 Co"}, "after": {"eV_against_the_top_on_the_structures_mesh": -0.53, "parting_C20–H21_Å": 2.78, "bonded": "C to 2 Co; H to 1 Co; C to 1 Co (×3); C to 3 Co; H to 2 Co"}}, "at_the_top": {"bonds_to_the_slab_Å": {"C12–Co(l)": [2.04, 2.16], "H13–Co(l)": [1.81], "C14–Co(l)": [2.15], "C16–Co(l)": [2.18], "C18–Co(l)": [2.06], "C20–Co(l)": [1.89, 2.12, 2.14], "H21–Co(l)": [1.52]}, "own_bonds_Å": {"Co1–C2": 2.08, "Co1–C4": 2.06, "C2–C4": 1.43, "Co1–C6": 2.05, "C4–C6": 1.43, "Co1–C8": 2.06, "C6–C8": 1.43, "Co1–C10": 2.07, "C2–C10": 1.43, "C8–C10": 1.43, "Co1–C12": 2.08, "C12–H13": 1.15, "Co1–C14": 2.15, "C12–C14": 1.49, "Co1–C16": 2.12, "C14–C16": 1.47, "Co1–C18": 2.0, "C16–C18": 1.46, "Co1–C20": 2.13, "C12–C20": 1.56, "C18–C20": 1.51}, "bader_charge_e": -0.39, "bader_charges_e": {"Co1": 0.72, "C2": -0.1, "C4": -0.1, "C6": -0.1, "C8": -0.1, "C10": -0.1, "C12": -0.29, "C14": -0.18, "C18": -0.22, "C20": -0.33}, "work_function_eV": {"the_layer_alone": 5.01, "with_it": 3.86}, "moment_of_the_cell_μB": {"the_layer_alone": 54.99, "with_it": 51.88}, "wavenumbers_cm-1": "740i 43 50 50 94 112 146 181 222 242 262 269 355 362 371 382 438 452 497 553 557 691 699 743 763 798 804 806 809 816 823 827 865 883 890 939 962 993 994 996 1039 1041 1060 1091 1109 1196 1244 1270 1275 1329 1330 1403 1406 1861 2416 3096 3110 3121 3124 3130 3140 3143 3153", "structure_Å": "Co1 0.00 0.00 5.26; C2 1.28 0.94 6.60; H3 1.79 1.89 6.40; C4 1.77 -0.36 6.25; H5 2.71 -0.58 5.74; C6 0.78 -1.32 6.63; H7 0.85 -2.39 6.46; C8 -0.32 -0.62 7.21; H9 -1.24 -1.06 7.58; C10 -0.01 0.78 7.18; H11 -0.66 1.59 7.52; C12 0.38 0.73 3.36; H13 1.42 1.11 3.69; C14 -0.86 1.38 3.86; H15 -0.89 2.41 4.22; C16 -1.82 0.35 4.24; H17 -2.72 0.51 4.84; C18 -1.23 -0.97 4.01; H19 -1.62 -1.91 4.38; C20 0.09 -0.80 3.28; H21 1.20 -1.91 3.69; Co(l) 1.67 1.90 2.08; Co(l) 0.23 0.17 1.41; Co(l) -2.23 1.09 2.24; Co(l) -1.55 -1.28 2.00; Co(l) 0.95 -2.09 2.20"}}, "notes": ["CoCp2* is taken as it lands from the gas, with no full bond from its Co to the slab. A form with one may be much lower, and may be the one in which it lands on another face."], "doubts": ["Some of these results are doubtful; see the notes after them."], "notes_on_the_results": {"doubts": ["CoCp2* has a moment, but r²SCAN+rVV10 would make the whole slab a magnet. So that method ran without spin, and its energy includes rev-vdW-DF2's change with spin, of -6.08 eV.", "CoCp2* has a moment in RPBE that differs from rev-vdW-DF2's by over 2 μB, so that energy may include the slab's own magnetism.", "On PET-MAD 13 of 112 starts of CoCp2* broke up, so it may split as it lands. Its state is only the lowest that stayed whole.", "CoCp2* on the clean face has a moment, but r²SCAN+rVV10 would make the whole slab a magnet. So that method ran without spin, and its energy includes rev-vdW-DF2's change with spin, of -0.00 eV.", "The top has a moment, but r²SCAN+rVV10 would make the whole slab a magnet. So that method ran without spin, and its energy includes rev-vdW-DF2's change with spin, of -5.66 eV.", "The top has a moment in RPBE that differs from rev-vdW-DF2's by over 2 μB, so that energy may include the slab's own magnetism.", "The layer alone has a moment, but r²SCAN+rVV10 would make the whole slab a magnet. So that method ran without spin, and its energy includes rev-vdW-DF2's change with spin, of -6.51 eV."]}, "run_times": ["a search for a fragment's layers with the learned potential PET-MAD (165 atoms): 9,446 s on 16 vCPUs (AMD EPYC).", "anneals by molecular dynamics, and relaxations with a learned potential, and not DFT (160 atoms): 124 s on one shared H100.", "relaxations with a learned potential, and not DFT (160 atoms): 2 s on one shared H100.", "rev-vdW-DF2 relaxation of a slab in our DFT code, 4 runs (160 atoms): 483 to 549 s each on 16 vCPUs (AMD EPYC).", "rev-vdW-DF2 single point on a slab in our DFT code, with a search for lower electronic states, 6 runs (160 to 181 atoms): 83 to 1,587 s each on 16 vCPUs (AMD EPYC, Intel Xeon).", "a search for a fragment's poses with the learned potential PET-MAD (181 atoms): 4,143 s on 16 vCPUs (Intel Xeon).", "a search for a step's saddles with the learned potential PET-MAD (181 atoms): 1,923 s on 16 vCPUs (Intel Xeon).", "rev-vdW-DF2 search for a saddle and its ends in our DFT code, with the learned potential PET-MAD choosing the steps (181 atoms): 14,087 s on 16 vCPUs (Intel Xeon).", "r²SCAN+rVV10 single point on a slab in our DFT code, with a search for lower electronic states, 2 runs (160 to 181 atoms): 422 to 435 s each on 16 vCPUs (Intel Xeon).", "optB88-vdW single point on a slab in our DFT code, with a search for lower electronic states, 2 runs (160 to 181 atoms): 608 to 2,284 s each on 16 vCPUs (AMD EPYC, Intel Xeon).", "RPBE single point on a slab in our DFT code, with a search for lower electronic states, 2 runs (160 to 181 atoms): 955 to 1,016 s each on 16 vCPUs (AMD EPYC).", "rev-vdW-DF2 force constants of an adsorbate by finite differences in our DFT code, 4 runs (181 atoms): 2,229 to 3,055 s each on 16 vCPUs (AMD EPYC)."]}